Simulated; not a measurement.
{"formula": "Mg2ZnGa8", "space_group": "P4/mmm", "property": "Bader charges", "method": {"name": "r²SCAN, with Bader's analysis of the density", "program": "our DFT code", "known_error": "In our tests on over 100 crystals, our DFT code's and VASP's mean charges of an element differed by 0.01 e in the median, and by about 0.3 e at most, in perchlorates, where our DFT code's match a calculation with all the electrons."}, "notes": ["Sites are numbered by element in the order of the structure's list, and are given only where an element's atoms differ by 0.05 e or more.", "A Bader charge is not an oxidation state: in a salt it's usually smaller, and in an alloy it also counts how the atoms share the space.", "Our own script averages the atoms' charges, and gives any maximum of the density on a bond between two like atoms of a non-metal or metalloid to those atoms.", "Electrons between the atoms, as in an electride, count as an atom's unless the density has a maximum there."], "values": {"mean_charges_e": {"Mg": 1.58, "Zn": -0.02, "Ga": -0.39}, "charges_of_unlike_sites_e": {"Ga1": -0.53, "Ga2": -0.6, "Ga3": -0.22}, "mean_basin_volumes_Å3": {"Mg": 6.2, "Zn": 15.8, "Ga": 21.1}}, "structure": {"cell": {"a": 4.108, "c": 11.67}, "sites": [["Mg", "2g", 0, 0, 0.3243], ["Zn", "1a", 0, 0, 0], ["Ga", "2e", 0, 0.5, 0.5], ["Ga", "2h", 0.5, 0.5, 0.3123], ["Ga", "4i", 0, 0.5, 0.1415]], "relaxed_in": "r²SCAN", "starting_structure": "a calculated one from the Alexandria database"}, "ground_state": {"method": "r²SCAN", "program": "our DFT code", "energy_above_hull_meV_per_atom": 91, "magnetic_order": "none"}, "run_times": {"this_property": ["Our DFT code, r²SCAN single point with Bader charges (11 atoms, 432 k-points): 24 s on 4 vCPUs (AMD EPYC)."]}}